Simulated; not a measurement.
{"series": "Responses to fields and strains: AlN with 6 X on cation sites and 6 Gd on cation sites, in a cell of 48 formula units, stress-free", "what_changes": "the element X", "about": "These values are gathered from the members' own records, and the series may have further members that aren't given here. A pair of members is compared in the methods that have both. The methods disagree on it if two put it in opposite orders, each by more than any stated margin, and it's otherwise too close to tell if one is within that margin. Signs are counted likewise. A percentage is null where the mean size is within the margin. Agreement between methods doesn't show that they're right.", "quantities": [{"quantity": "the wurtzite phase's static permittivity along c", "methods_and_checks": ["DFT, for one domain at 0 K, from structures that the learned potential PET-MAD proposed. Each functional has its own relaxations. Against measurements, the static permittivity of stress-free cells in r²SCAN+rVV10 had errors of −35 to +15% (9 values) in AlN and its alloys."], "members": [{"member": "B", "r²SCAN+rVV10": 11.21, "r²SCAN": 11.22, "PBEsol": 12.15, "LDA": 11.98, "HSE06": 11.09}, {"member": "In", "r²SCAN+rVV10": 11.46, "r²SCAN": 11.51, "PBEsol": 12.15, "LDA": 11.84, "HSE06": 11.33}, {"member": "Ga", "r²SCAN+rVV10": 10.93, "r²SCAN": 10.97, "PBEsol": 11.62, "LDA": 11.33, "HSE06": 10.86}], "agreement": {"margin": 0.05, "all methods": {"on_each_member's_sign": {"agree": 3, "disagree": 0}, "on_each_pair's_order": {"agree": 2, "disagree": 1}}, "r²SCAN against r²SCAN+rVV10": {"on_each_member's_sign": {"agree": 3, "disagree": 0}, "on_each_pair's_order": {"agree": 3, "disagree": 0}, "mean_difference": 0.0333, "mean_absolute_difference_as_percent_of_the_mean_size": 0.3, "mean_absolute_difference_in_changes_between_members_as_percent_of_their_mean_size": 7.5}, "PBEsol against r²SCAN+rVV10": {"on_each_member's_sign": {"agree": 3, "disagree": 0}, "on_each_pair's_order": {"agree": 2, "disagree": 0, "too_close_to_tell": 1}, "mean_difference": 0.773, "mean_absolute_difference_as_percent_of_the_mean_size": 6.9, "mean_absolute_difference_in_changes_between_members_as_percent_of_their_mean_size": 47.2}, "LDA against r²SCAN+rVV10": {"on_each_member's_sign": {"agree": 3, "disagree": 0}, "on_each_pair's_order": {"agree": 2, "disagree": 1}, "mean_difference": 0.517, "mean_absolute_difference_as_percent_of_the_mean_size": 4.6, "mean_absolute_difference_in_changes_between_members_as_percent_of_their_mean_size": 73.6}, "HSE06 against r²SCAN+rVV10": {"on_each_member's_sign": {"agree": 3, "disagree": 0}, "on_each_pair's_order": {"agree": 3, "disagree": 0}, "mean_difference": -0.107, "mean_absolute_difference_as_percent_of_the_mean_size": 1.0, "mean_absolute_difference_in_changes_between_members_as_percent_of_their_mean_size": 11.3}}}, {"quantity": "the wurtzite phase's e33, in C/m²", "methods_and_checks": ["DFT, for one domain at 0 K, from structures that the learned potential PET-MAD proposed. Each functional has its own relaxations. Against measurements, the constants e of stress-free cells in r²SCAN+rVV10 had errors of −13 to +24% (14 values) in AlN and its alloys."], "members": [{"member": "B", "r²SCAN+rVV10": 1.56, "r²SCAN": 1.53, "PBEsol": 1.56, "LDA": 1.56, "HSE06": 1.59}, {"member": "In", "r²SCAN+rVV10": 1.59, "r²SCAN": 1.53, "PBEsol": 1.63, "LDA": 1.69, "HSE06": 1.58}, {"member": "Ga", "r²SCAN+rVV10": 1.51, "r²SCAN": 1.46, "PBEsol": 1.58, "LDA": 1.64, "HSE06": 1.53}], "agreement": {"margin": 0.015, "all methods": {"on_each_member's_sign": {"agree": 3, "disagree": 0}, "on_each_pair's_order": {"agree": 1, "disagree": 1, "too_close_to_tell": 1}}, "r²SCAN against r²SCAN+rVV10": {"on_each_member's_sign": {"agree": 3, "disagree": 0}, "on_each_pair's_order": {"agree": 2, "disagree": 0, "too_close_to_tell": 1}, "mean_difference": -0.0467, "mean_absolute_difference_as_percent_of_the_mean_size": 3.0, "mean_absolute_difference_in_changes_between_members_as_percent_of_their_mean_size": 37.5}, "PBEsol against r²SCAN+rVV10": {"on_each_member's_sign": {"agree": 3, "disagree": 0}, "on_each_pair's_order": {"agree": 2, "disagree": 1}, "mean_difference": 0.0367, "mean_absolute_difference_as_percent_of_the_mean_size": 2.4, "mean_absolute_difference_in_changes_between_members_as_percent_of_their_mean_size": 87.5}, "LDA against r²SCAN+rVV10": {"on_each_member's_sign": {"agree": 3, "disagree": 0}, "on_each_pair's_order": {"agree": 2, "disagree": 1}, "mean_difference": 0.0767, "mean_absolute_difference_as_percent_of_the_mean_size": 4.9, "mean_absolute_difference_in_changes_between_members_as_percent_of_their_mean_size": 162.5}, "HSE06 against r²SCAN+rVV10": {"on_each_member's_sign": {"agree": 3, "disagree": 0}, "on_each_pair's_order": {"agree": 2, "disagree": 0, "too_close_to_tell": 1}, "mean_difference": 0.0133, "mean_absolute_difference_as_percent_of_the_mean_size": 1.3, "mean_absolute_difference_in_changes_between_members_as_percent_of_their_mean_size": 50.0}}}, {"quantity": "the wurtzite phase's d33 with its plane clamped, in pm/V", "methods_and_checks": ["DFT, for one domain at 0 K, from structures that the learned potential PET-MAD proposed. Each functional has its own relaxations. Against measurements, the constants d of stress-free cells in r²SCAN+rVV10 had errors of −22 to +28% (9 values) in AlN and its alloys."], "members": [{"member": "B", "r²SCAN+rVV10": 5.42, "r²SCAN": 5.3, "PBEsol": 6.08, "LDA": 5.93, "HSE06": 5.57}, {"member": "In", "r²SCAN+rVV10": 5.35, "r²SCAN": 5.19, "PBEsol": 5.88, "LDA": 5.82, "HSE06": 5.35}, {"member": "Ga", "r²SCAN+rVV10": 4.83, "r²SCAN": 4.67, "PBEsol": 5.44, "LDA": 5.39, "HSE06": 4.93}], "agreement": {"margin": 0.05, "all methods": {"on_each_member's_sign": {"agree": 3, "disagree": 0}, "on_each_pair's_order": {"agree": 3, "disagree": 0}}, "r²SCAN against r²SCAN+rVV10": {"on_each_member's_sign": {"agree": 3, "disagree": 0}, "on_each_pair's_order": {"agree": 3, "disagree": 0}, "mean_difference": -0.147, "mean_absolute_difference_as_percent_of_the_mean_size": 2.8, "mean_absolute_difference_in_changes_between_members_as_percent_of_their_mean_size": 6.8}, "PBEsol against r²SCAN+rVV10": {"on_each_member's_sign": {"agree": 3, "disagree": 0}, "on_each_pair's_order": {"agree": 3, "disagree": 0}, "mean_difference": 0.6, "mean_absolute_difference_as_percent_of_the_mean_size": 11.5, "mean_absolute_difference_in_changes_between_members_as_percent_of_their_mean_size": 22.0}, "LDA against r²SCAN+rVV10": {"on_each_member's_sign": {"agree": 3, "disagree": 0}, "on_each_pair's_order": {"agree": 3, "disagree": 0}, "mean_difference": 0.513, "mean_absolute_difference_as_percent_of_the_mean_size": 9.9, "mean_absolute_difference_in_changes_between_members_as_percent_of_their_mean_size": 15.3}, "HSE06 against r²SCAN+rVV10": {"on_each_member's_sign": {"agree": 3, "disagree": 0}, "on_each_pair's_order": {"agree": 3, "disagree": 0}, "mean_difference": 0.0833, "mean_absolute_difference_as_percent_of_the_mean_size": 1.6, "mean_absolute_difference_in_changes_between_members_as_percent_of_their_mean_size": 25.4}}}, {"quantity": "the wurtzite phase's thickness coupling kt², in %", "methods_and_checks": ["DFT, for one domain at 0 K, from structures that the learned potential PET-MAD proposed. Each functional has its own relaxations. Against measurements, the coupling of stress-free cells in r²SCAN+rVV10 had errors of −4 to +94% (7 values) in AlN and its alloys."], "members": [{"member": "B", "r²SCAN+rVV10": 7.9, "r²SCAN": 7.6, "PBEsol": 8.1, "LDA": 8.0, "HSE06": 8.3}, {"member": "In", "r²SCAN+rVV10": 7.7, "r²SCAN": 7.2, "PBEsol": 8.2, "LDA": 8.6, "HSE06": 7.8}, {"member": "Ga", "r²SCAN+rVV10": 7.0, "r²SCAN": 6.5, "PBEsol": 7.7, "LDA": 8.1, "HSE06": 7.3}], "agreement": {"margin": 0.15, "all methods": {"on_each_member's_sign": {"agree": 3, "disagree": 0}, "on_each_pair's_order": {"agree": 1, "disagree": 1, "too_close_to_tell": 1}}, "r²SCAN against r²SCAN+rVV10": {"on_each_member's_sign": {"agree": 3, "disagree": 0}, "on_each_pair's_order": {"agree": 3, "disagree": 0}, "mean_difference": -0.433, "mean_absolute_difference_as_percent_of_the_mean_size": 5.8, "mean_absolute_difference_in_changes_between_members_as_percent_of_their_mean_size": 22.2}, "PBEsol against r²SCAN+rVV10": {"on_each_member's_sign": {"agree": 3, "disagree": 0}, "on_each_pair's_order": {"agree": 2, "disagree": 0, "too_close_to_tell": 1}, "mean_difference": 0.467, "mean_absolute_difference_as_percent_of_the_mean_size": 6.2, "mean_absolute_difference_in_changes_between_members_as_percent_of_their_mean_size": 55.6}, "LDA against r²SCAN+rVV10": {"on_each_member's_sign": {"agree": 3, "disagree": 0}, "on_each_pair's_order": {"agree": 1, "disagree": 1, "too_close_to_tell": 1}, "mean_difference": 0.7, "mean_absolute_difference_as_percent_of_the_mean_size": 9.3, "mean_absolute_difference_in_changes_between_members_as_percent_of_their_mean_size": 111.1}, "HSE06 against r²SCAN+rVV10": {"on_each_member's_sign": {"agree": 3, "disagree": 0}, "on_each_pair's_order": {"agree": 3, "disagree": 0}, "mean_difference": 0.267, "mean_absolute_difference_as_percent_of_the_mean_size": 3.5, "mean_absolute_difference_in_changes_between_members_as_percent_of_their_mean_size": 33.3}}}, {"quantity": "the wurtzite phase's C33, in GPa", "methods_and_checks": ["DFT, for one domain at 0 K, from structures that the learned potential PET-MAD proposed. Each functional has its own relaxations. Against measurements, the stiffness of stress-free cells in r²SCAN+rVV10 had errors of −16 to +14% (19 values) in AlN and its alloys."], "members": [{"member": "B", "r²SCAN+rVV10": 289.0, "r²SCAN": 289.0, "PBEsol": 256.0, "LDA": 263.0, "HSE06": 286.0}, {"member": "In", "r²SCAN+rVV10": 296.0, "r²SCAN": 295.0, "PBEsol": 276.0, "LDA": 290.0, "HSE06": 295.0}, {"member": "Ga", "r²SCAN+rVV10": 313.0, "r²SCAN": 312.0, "PBEsol": 290.0, "LDA": 304.0, "HSE06": 310.0}], "agreement": {"margin": 1.5, "all methods": {"on_each_member's_sign": {"agree": 3, "disagree": 0}, "on_each_pair's_order": {"agree": 3, "disagree": 0}}, "r²SCAN against r²SCAN+rVV10": {"on_each_member's_sign": {"agree": 3, "disagree": 0}, "on_each_pair's_order": {"agree": 3, "disagree": 0}, "mean_difference": -0.667, "mean_absolute_difference_as_percent_of_the_mean_size": 0.2, "mean_absolute_difference_in_changes_between_members_as_percent_of_their_mean_size": 4.2}, "PBEsol against r²SCAN+rVV10": {"on_each_member's_sign": {"agree": 3, "disagree": 0}, "on_each_pair's_order": {"agree": 3, "disagree": 0}, "mean_difference": -25.3, "mean_absolute_difference_as_percent_of_the_mean_size": 8.5, "mean_absolute_difference_in_changes_between_members_as_percent_of_their_mean_size": 54.2}, "LDA against r²SCAN+rVV10": {"on_each_member's_sign": {"agree": 3, "disagree": 0}, "on_each_pair's_order": {"agree": 3, "disagree": 0}, "mean_difference": -13.7, "mean_absolute_difference_as_percent_of_the_mean_size": 4.6, "mean_absolute_difference_in_changes_between_members_as_percent_of_their_mean_size": 83.3}, "HSE06 against r²SCAN+rVV10": {"on_each_member's_sign": {"agree": 3, "disagree": 0}, "on_each_pair's_order": {"agree": 3, "disagree": 0}, "mean_difference": -2.33, "mean_absolute_difference_as_percent_of_the_mean_size": 0.8, "mean_absolute_difference_in_changes_between_members_as_percent_of_their_mean_size": 8.3}}}]}